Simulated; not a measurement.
{"formula": "HfZrSb", "space_group": "P4/nmm", "property": "Mössbauer parameters", "of": {"nucleus": "121Sb"}, "method": {"name": "r²SCAN", "program": "dft", "known_error": "In our tests its isomer shifts missed 16 measured ones by 0.5 mm/s on average, and its quadrupole couplings missed 83 measured ones of various elements, three of them Sb's, by 10% in the median."}, "notes": ["The parameters are for atoms at rest. Velocities are for the γ ray of 37.13 keV. The coupling is eQVzz, for the ground level's tabulated quadrupole moment Q of −543 mb (Stone, IAEA, INDC(NDS)-0833, 2021).", "The isomer shift is against InSb, from the density at the nucleus by a straight line that is fitted to the measured shifts of 16 sites. In our tests that line put InSb itself at +0.47 mm/s, and not at zero. How well it ranks similar crystals hasn't been tested.", "Spin–orbit coupling is left out, which can move the gradients at and beside Hf and Sb. In our tests it moved some heavy elements' by next to nothing, and Bi's in Bi₂Se₃ by over half."], "values": {"sites": {"Sb": {"isomer_shift_mm_per_s": 2.54, "quadrupole_coupling_mm_per_s": 0.87, "Vzz_1e21_V_per_m2": -1.98, "asymmetry": 0, "Vzz_axis": "along c (towards a neighbouring Zr)"}}}, "structure": {"origin_choice": 2, "cell": {"a": 4.079, "c": 8.041}, "sites": [["Hf", "2a", 0.75, 0.25, 0], ["Zr", "2c", 0.25, 0.25, 0.3636], ["Sb", "2c", 0.25, 0.25, 0.7301]], "relaxed_in": "r²SCAN", "starting_structure": "a calculated one from the Alexandria database"}, "ground_state": {"method": "r²SCAN", "program": "dft", "energy_above_hull_meV_per_atom": 15, "magnetic_order": "none"}, "notes_on_the_results": {"notes": ["By Löwdin's projections, Sb's valence shell holds 1.43 s and 3.72 p electrons, of which the p orbital along the axis of Vzz holds 1.26 electrons, and the two across it 1.23 each on average. These counts move charge from anions to cations, so they compare only between sites with like neighbours, and to about 0.03 electron. In our tests an imbalance of under 0.2 electron followed the gradient poorly. In a few test crystals an s electron was worth about −19 mm/s of shift, and a p electron +1.", "The remaining notes are on the crystal's structure and ground state.", "Another structure of this formula, one from Alexandria in space group Pnma, lies 11 meV per atom below the crystal."]}, "run_times": {"this_property": ["r²SCAN single point with electric field gradients (6 atoms, 2,744 k-points): 16 s on 16 vCPUs (AMD EPYC).", "r²SCAN single point with electric field gradients (6 atoms, 1,352 k-points): 26 s on 4 vCPUs (Intel Xeon).", "r²SCAN single point (6 atoms, 648 k-points): 17 s on 4 vCPUs (Intel Xeon).", "Together these used 7.1 vCPU-minutes."]}}